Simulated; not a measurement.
{"formula": "Yb2Ni12As7", "space_group": "P-6", "property": "Bader charges", "method": {"name": "r²SCAN, with Bader's analysis of the density", "program": "our DFT code", "known_error": "In our tests on over 100 crystals, our DFT code's and VASP's mean charges of an element differed by 0.01 e in the median, and by about 0.3 e at most, in perchlorates, where our DFT code's match a calculation with all the electrons."}, "notes": ["Sites are numbered by element in the order of the structure's list, and are given only where an element's atoms differ by 0.05 e or more.", "A Bader charge is not an oxidation state: in a salt it's usually smaller, and in an alloy it also counts how the atoms share the space.", "Our own script averages the atoms' charges, and gives any maximum of the density on a bond between two like atoms of a non-metal or metalloid to those atoms.", "Electrons between the atoms, as in an electride, count as an atom's unless the density has a maximum there.", "The values leave out spin–orbit coupling.", "The remaining notes are on the crystal's structure and ground state.", "r²SCAN binds trivalent Yb too weakly, by about 0.6 eV for each Yb atom beyond its usual error, and divalent YbCl₂ by 0.4, in our tests against measurement. It also puts Yb's filled 4f levels too high, which narrows the gap of a compound of divalent Yb or closes it."], "values": {"mean_charges_e": {"Yb": 1.45, "Ni": 0.05, "As": -0.51}, "charges_of_unlike_sites_e": {"Ni1": -0.04, "Ni2": 0.04, "Ni3": -0.03, "Ni4": 0.25, "As1": -0.28, "As2": -0.54, "As3": -0.55}, "mean_basin_volumes_Å3": {"Yb": 14.5, "Ni": 11.6, "As": 16.5}}, "structure": {"cell": {"a": 9.312, "c": 3.772}, "sites": [["Yb", "1a", 0, 0, 0], ["Yb", "1d", "1/3", "2/3", 0.5], ["Ni", "3j", 0.1012, 0.3886, 0], ["Ni", "3j", 0.3878, 0.2084, 0], ["Ni", "3k", 0.0438, 0.7586, 0.5], ["Ni", "3k", 0.5503, 0.1229, 0.5], ["As", "1e", "2/3", "1/3", 0], ["As", "3j", 0.0745, 0.623, 0], ["As", "3k", 0.2589, 0.0364, 0.5]], "relaxed_in": "r²SCAN", "starting_structure": "a calculated one from the Materials Project"}, "ground_state": {"method": "r²SCAN", "program": "our DFT code", "energy_above_hull_meV_per_atom": 0, "magnetic_order": "none"}, "run_times": {"this_property": ["Our DFT code, r²SCAN single point with Bader charges (21 atoms, 351 k-points): 92 s on 16 vCPUs (AMD EPYC)."]}}